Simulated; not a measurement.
{"formula": "MnInTiS3", "space_group": "Cmcm", "property": "magnetic ground state among collinear orders", "method": {"name": "r²SCAN", "program": "dft", "known_error": "On metals of V to Ni other than oxides and halides in our tests, it told rightly whether a magnet has a net moment or is an antiferromagnet in 82 of 96, made strong magnets' net moments 14% too large on average, and gave moments to 13 of 22 that have no magnetic order. Its competing phases and elements may have used any of our builds. Put on one zero, their energies agreed within 0.13 meV per atom in nine of ten, but about one magnetic run in fifty ended in another state."}, "notes": ["The moments are spins alone, and a site's is that within a sphere whose radius is about 0.4 of its atom's shortest bond.", "A label such as S1 counts that element's sites, in the structure's order.", "Plain r²SCAN's moments in the antiferromagnetic metals that we tested were about right where the measured ones are large, but 1 to 2 μB too high where those are about 2 μB or less. Plain r²SCAN also gives moments, small or large, to many metals that have no magnetic order.", "Without a U, r²SCAN can turn an insulating sulfide or selenide with moments into a metal, as r²SCAN did GaV₄S₈ in our tests, though most such metals had no gap in HSE06 either."], "caution": "Some of these results are doubtful; see the notes after them.", "values": {"magnetic_order": "antiferromagnetic", "kind_of_order_is_decided_in_this_method": true, "net_moment_μB_per_formula_unit": 0.0, "site_moments_μB": {"Mn": [3.78, -3.78], "Ti": [0.61, -0.61], "S1": [0.08, -0.08], "S2": [0.04, -0.04]}, "list_of_orders": [{"order": "the ground state's order (spins opposed in none of the Mn–Mn pairs at 3.60 Å, none at 5.33 Å and all at 6.97 Å)", "energy_meV_per_magnetic_atom": -33}, {"order": "parallel spins on Mn with Ti opposed", "energy_meV_per_magnetic_atom": 0}, {"order": "spins opposed in all of the Mn–Mn pairs at 3.60 Å, all at 5.33 Å and half at 6.97 Å (0.1 μB on Ti)", "energy_meV_per_magnetic_atom": 0.9}, {"order": "spins opposed in none of the Mn–Mn pairs at 3.60 Å, half at 5.33 Å and all at 6.97 Å", "energy_meV_per_magnetic_atom": 11.5}]}, "structure": {"cell": {"a": 3.571, "b": 13.291, "c": 9.84}, "sites": [["Mn", "4c", 0, 0.4142, 0.25], ["In", "4c", 0, 0.7196, 0.25], ["Ti", "4a", 0, 0, 0], ["S", "4c", 0, 0.0399, 0.25], ["S", "8f", 0, 0.3713, 0.0209]], "relaxed_in": "r²SCAN", "starting_structure": "a calculated one from the Open Quantum Materials Database"}, "ground_state": {"method": "r²SCAN", "program": "dft", "energy_above_hull_meV_per_atom": 97}, "notes_on_the_results": {"notes": ["By their coarse meshes of k-points, the list's energies can be several meV off.", "Spins are opposed in all of the Mn–Ti pairs at 3.25 Å and in none of the Mn–Mn pairs at 3.57 Å. The spins form alternating (100) layers, 1.8 Å apart. The pairs that S bridges at over 140° are Ti–S–Ti at 4.92 Å (156°), all parallel.", "This is the lowest state found from 12 collinear starts. The list's distances and energies, per Mn or Ti atom, are from rougher runs with fewer k-points, on the structure relaxed from parallel spins. With the two compared states relaxed and with the full k-points, this state lies 39 meV per Mn or Ti atom below the state whose large Mn spins are parallel. The list leaves out further states, from +11.9 up."]}}